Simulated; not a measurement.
{"series": "N going under IrSi(011)", "what_changes": "the coverage", "about": "These values are gathered from the members' own records, and the series may have further members that aren't given here. A pair of members is compared in the methods that have both. The methods disagree on it if two put it in opposite orders, each by more than any stated margin, and it's otherwise too close to tell if one is within that margin. Signs are counted likewise. A percentage is null where the mean size is within the margin. Agreement between methods doesn't show that they're right.", "quantities": [{"quantity": "the shallow state's energy over that on the face, in eV", "methods_and_checks": ["Plane-wave PAW DFT in VASP 6.6.1, with its usual datasets at 450 eV. rev-vdW-DF2 made the structures, from the proposals of the learned potential PET-MAD. RPBE, BEEF-vdW and r²SCAN+rVV10 are single points on those, with all lengths scaled to each one's own lattice. The face is an ideal one, in a small cell with no other defect, and energies are electronic unless they say otherwise. The shallow zone is the first 2 to 3 Å under the face, and the deep one the next as many. The values are for one atom going under, while any others stay on the face. Our check against measurements, mostly quoted ones, had only lone atoms in pure metals, with no halogen and only two on a lattice site. It added the interstitials' zero-point energies. For the deepest H's energy against the enthalpy of solution in the bulk, in 14 cases (H), rev-vdW-DF2 was off by a mean 0.11 eV (24% of their mean size), and by 21% in the changes between them, which met our mark. The first figure is 42% in RPBE, 52% in BEEF-vdW and 23% in r²SCAN+rVV10. For the face's state against the deepest, beside the enthalpy of segregation, in 15 cases (C, S, Si and H), rev-vdW-DF2 was off by a mean 0.29 eV (23% of their mean size), and by 56% in the changes between them, which missed our mark. The first figure is 25% in RPBE, 25% in BEEF-vdW and 30% in r²SCAN+rVV10. Those on a lattice site were off by 0.70 eV (50%) and 0.75 eV (79%), against measurements that we had marked beforehand as weak. For the barriers against measured ones, most of which are of diffusion in the bulk and were set beside the inner hop's, in 15 cases (C, H, N and O), rev-vdW-DF2 was off by a mean 0.24 eV (18% of their mean size), and by 34% in the changes between them, which missed our mark. The first figure is 17% in RPBE, 19% in BEEF-vdW and 19% in r²SCAN+rVV10."], "members": [{"member": "1.3 on each nm²", "note": "The deep state has a whole plane of the film shifted sideways by 0.3 Å, so its energy may depend on the slab's size. The top before the shallow state has a whole plane of the film shifted sideways by 0.4 Å, so its energy may depend on the slab's size. The top before the deep state has a whole plane of the film shifted sideways by 0.4 Å, so its energy may depend on the slab's size.", "rev-vdW-DF2": 1.2, "RPBE": 1.29, "BEEF-vdW": 1.32, "r²SCAN+rVV10": 1.24}, {"member": "5.1 on each nm²", "note": "The layer has rebuilt the face, with one of the film's atoms 1.4 Å off its clean site. The film's sites are counted from that form, and other such forms may be lower. The state on the face isn't the lowest that was found. A structure with two guests bonded lies 1.52 eV lower, in rev-vdW-DF2 on the structures' mesh, and such structures weren't sought for themselves. The shallow state has a whole plane of the film shifted sideways by 0.3 Å, so its energy may depend on the slab's size. The shallow state isn't the lowest that was found. A structure with a further guest on another site lies 0.69 eV lower, in rev-vdW-DF2 on the structures' mesh, and such structures weren't sought for themselves. The deep state has a whole plane of the film shifted sideways by 0.4 Å, so its energy may depend on the slab's size. The top before the shallow state has a whole plane of the film shifted sideways by 0.4 Å, so its energy may depend on the slab's size. The top before the deep state has a whole plane of the film shifted sideways by 0.5 Å, so its energy may depend on the slab's size.", "rev-vdW-DF2": 1.02, "RPBE": 1.13, "BEEF-vdW": 1.18, "r²SCAN+rVV10": 1.09}], "agreement": {"margin": 0.05, "all methods": {"on_each_member's_sign": {"agree": 2, "disagree": 0}, "on_each_pair's_order": {"agree": 1, "disagree": 0}}, "RPBE against rev-vdW-DF2": {"on_each_member's_sign": {"agree": 2, "disagree": 0}, "on_each_pair's_order": {"agree": 1, "disagree": 0}, "mean_difference": 0.1, "mean_absolute_difference_as_percent_of_the_mean_size": 9.0, "mean_absolute_difference_in_changes_between_members_as_percent_of_their_mean_size": 11.1}, "BEEF-vdW against rev-vdW-DF2": {"on_each_member's_sign": {"agree": 2, "disagree": 0}, "on_each_pair's_order": {"agree": 1, "disagree": 0}, "mean_difference": 0.14, "mean_absolute_difference_as_percent_of_the_mean_size": 12.6, "mean_absolute_difference_in_changes_between_members_as_percent_of_their_mean_size": 22.2}, "r²SCAN+rVV10 against rev-vdW-DF2": {"on_each_member's_sign": {"agree": 2, "disagree": 0}, "on_each_pair's_order": {"agree": 1, "disagree": 0}, "mean_difference": 0.055, "mean_absolute_difference_as_percent_of_the_mean_size": 5.0, "mean_absolute_difference_in_changes_between_members_as_percent_of_their_mean_size": 16.7}}}, {"quantity": "the deep state's energy over that on the face, in eV", "methods_and_checks": ["Plane-wave PAW DFT in VASP 6.6.1, with its usual datasets at 450 eV. rev-vdW-DF2 made the structures, from the proposals of the learned potential PET-MAD. RPBE, BEEF-vdW and r²SCAN+rVV10 are single points on those, with all lengths scaled to each one's own lattice. The face is an ideal one, in a small cell with no other defect, and energies are electronic unless they say otherwise. The shallow zone is the first 2 to 3 Å under the face, and the deep one the next as many. The values are for one atom going under, while any others stay on the face. Our check against measurements, mostly quoted ones, had only lone atoms in pure metals, with no halogen and only two on a lattice site. It added the interstitials' zero-point energies. For the deepest H's energy against the enthalpy of solution in the bulk, in 14 cases (H), rev-vdW-DF2 was off by a mean 0.11 eV (24% of their mean size), and by 21% in the changes between them, which met our mark. The first figure is 42% in RPBE, 52% in BEEF-vdW and 23% in r²SCAN+rVV10. For the face's state against the deepest, beside the enthalpy of segregation, in 15 cases (C, S, Si and H), rev-vdW-DF2 was off by a mean 0.29 eV (23% of their mean size), and by 56% in the changes between them, which missed our mark. The first figure is 25% in RPBE, 25% in BEEF-vdW and 30% in r²SCAN+rVV10. Those on a lattice site were off by 0.70 eV (50%) and 0.75 eV (79%), against measurements that we had marked beforehand as weak. For the barriers against measured ones, most of which are of diffusion in the bulk and were set beside the inner hop's, in 15 cases (C, H, N and O), rev-vdW-DF2 was off by a mean 0.24 eV (18% of their mean size), and by 34% in the changes between them, which missed our mark. The first figure is 17% in RPBE, 19% in BEEF-vdW and 19% in r²SCAN+rVV10."], "members": [{"member": "1.3 on each nm²", "note": "The deep state has a whole plane of the film shifted sideways by 0.3 Å, so its energy may depend on the slab's size. The top before the shallow state has a whole plane of the film shifted sideways by 0.4 Å, so its energy may depend on the slab's size. The top before the deep state has a whole plane of the film shifted sideways by 0.4 Å, so its energy may depend on the slab's size.", "rev-vdW-DF2": 0.98, "RPBE": 1.06, "BEEF-vdW": 1.12, "r²SCAN+rVV10": 1.02}, {"member": "5.1 on each nm²", "note": "The layer has rebuilt the face, with one of the film's atoms 1.4 Å off its clean site. The film's sites are counted from that form, and other such forms may be lower. The state on the face isn't the lowest that was found. A structure with two guests bonded lies 1.52 eV lower, in rev-vdW-DF2 on the structures' mesh, and such structures weren't sought for themselves. The shallow state has a whole plane of the film shifted sideways by 0.3 Å, so its energy may depend on the slab's size. The shallow state isn't the lowest that was found. A structure with a further guest on another site lies 0.69 eV lower, in rev-vdW-DF2 on the structures' mesh, and such structures weren't sought for themselves. The deep state has a whole plane of the film shifted sideways by 0.4 Å, so its energy may depend on the slab's size. The top before the shallow state has a whole plane of the film shifted sideways by 0.4 Å, so its energy may depend on the slab's size. The top before the deep state has a whole plane of the film shifted sideways by 0.5 Å, so its energy may depend on the slab's size.", "rev-vdW-DF2": 0.77, "RPBE": 0.89, "BEEF-vdW": 1.0, "r²SCAN+rVV10": 0.85}], "agreement": {"margin": 0.05, "all methods": {"on_each_member's_sign": {"agree": 2, "disagree": 0}, "on_each_pair's_order": {"agree": 1, "disagree": 0}}, "RPBE against rev-vdW-DF2": {"on_each_member's_sign": {"agree": 2, "disagree": 0}, "on_each_pair's_order": {"agree": 1, "disagree": 0}, "mean_difference": 0.1, "mean_absolute_difference_as_percent_of_the_mean_size": 11.4, "mean_absolute_difference_in_changes_between_members_as_percent_of_their_mean_size": 19.0}, "BEEF-vdW against rev-vdW-DF2": {"on_each_member's_sign": {"agree": 2, "disagree": 0}, "on_each_pair's_order": {"agree": 1, "disagree": 0}, "mean_difference": 0.185, "mean_absolute_difference_as_percent_of_the_mean_size": 21.1, "mean_absolute_difference_in_changes_between_members_as_percent_of_their_mean_size": 42.9}, "r²SCAN+rVV10 against rev-vdW-DF2": {"on_each_member's_sign": {"agree": 2, "disagree": 0}, "on_each_pair's_order": {"agree": 1, "disagree": 0}, "mean_difference": 0.06, "mean_absolute_difference_as_percent_of_the_mean_size": 6.9, "mean_absolute_difference_in_changes_between_members_as_percent_of_their_mean_size": 19.0}}}, {"quantity": "the barrier from the face to the shallow state, in eV", "methods_and_checks": ["Plane-wave PAW DFT in VASP 6.6.1, with its usual datasets at 450 eV. rev-vdW-DF2 made the structures, from the proposals of the learned potential PET-MAD. RPBE, BEEF-vdW and r²SCAN+rVV10 are single points on those, with all lengths scaled to each one's own lattice. The face is an ideal one, in a small cell with no other defect, and energies are electronic unless they say otherwise. The shallow zone is the first 2 to 3 Å under the face, and the deep one the next as many. The values are for one atom going under, while any others stay on the face. Our check against measurements, mostly quoted ones, had only lone atoms in pure metals, with no halogen and only two on a lattice site. It added the interstitials' zero-point energies. For the deepest H's energy against the enthalpy of solution in the bulk, in 14 cases (H), rev-vdW-DF2 was off by a mean 0.11 eV (24% of their mean size), and by 21% in the changes between them, which met our mark. The first figure is 42% in RPBE, 52% in BEEF-vdW and 23% in r²SCAN+rVV10. For the face's state against the deepest, beside the enthalpy of segregation, in 15 cases (C, S, Si and H), rev-vdW-DF2 was off by a mean 0.29 eV (23% of their mean size), and by 56% in the changes between them, which missed our mark. The first figure is 25% in RPBE, 25% in BEEF-vdW and 30% in r²SCAN+rVV10. Those on a lattice site were off by 0.70 eV (50%) and 0.75 eV (79%), against measurements that we had marked beforehand as weak. For the barriers against measured ones, most of which are of diffusion in the bulk and were set beside the inner hop's, in 15 cases (C, H, N and O), rev-vdW-DF2 was off by a mean 0.24 eV (18% of their mean size), and by 34% in the changes between them, which missed our mark. The first figure is 17% in RPBE, 19% in BEEF-vdW and 19% in r²SCAN+rVV10."], "members": [{"member": "1.3 on each nm²", "note": "The deep state has a whole plane of the film shifted sideways by 0.3 Å, so its energy may depend on the slab's size. The top before the shallow state has a whole plane of the film shifted sideways by 0.4 Å, so its energy may depend on the slab's size. The top before the deep state has a whole plane of the film shifted sideways by 0.4 Å, so its energy may depend on the slab's size.", "rev-vdW-DF2": 1.88, "RPBE": 2.02, "BEEF-vdW": 2.02, "r²SCAN+rVV10": 2.09}, {"member": "5.1 on each nm²", "note": "The layer has rebuilt the face, with one of the film's atoms 1.4 Å off its clean site. The film's sites are counted from that form, and other such forms may be lower. The state on the face isn't the lowest that was found. A structure with two guests bonded lies 1.52 eV lower, in rev-vdW-DF2 on the structures' mesh, and such structures weren't sought for themselves. The shallow state has a whole plane of the film shifted sideways by 0.3 Å, so its energy may depend on the slab's size. The shallow state isn't the lowest that was found. A structure with a further guest on another site lies 0.69 eV lower, in rev-vdW-DF2 on the structures' mesh, and such structures weren't sought for themselves. The deep state has a whole plane of the film shifted sideways by 0.4 Å, so its energy may depend on the slab's size. The top before the shallow state has a whole plane of the film shifted sideways by 0.4 Å, so its energy may depend on the slab's size. The top before the deep state has a whole plane of the film shifted sideways by 0.5 Å, so its energy may depend on the slab's size.", "rev-vdW-DF2": 2.37, "RPBE": 2.52, "BEEF-vdW": 2.56, "r²SCAN+rVV10": 2.65}], "agreement": {"margin": 0.05, "all methods": {"on_each_member's_sign": {"agree": 2, "disagree": 0}, "on_each_pair's_order": {"agree": 1, "disagree": 0}}, "RPBE against rev-vdW-DF2": {"on_each_member's_sign": {"agree": 2, "disagree": 0}, "on_each_pair's_order": {"agree": 1, "disagree": 0}, "mean_difference": 0.145, "mean_absolute_difference_as_percent_of_the_mean_size": 6.8, "mean_absolute_difference_in_changes_between_members_as_percent_of_their_mean_size": 2.0}, "BEEF-vdW against rev-vdW-DF2": {"on_each_member's_sign": {"agree": 2, "disagree": 0}, "on_each_pair's_order": {"agree": 1, "disagree": 0}, "mean_difference": 0.165, "mean_absolute_difference_as_percent_of_the_mean_size": 7.8, "mean_absolute_difference_in_changes_between_members_as_percent_of_their_mean_size": 10.2}, "r²SCAN+rVV10 against rev-vdW-DF2": {"on_each_member's_sign": {"agree": 2, "disagree": 0}, "on_each_pair's_order": {"agree": 1, "disagree": 0}, "mean_difference": 0.245, "mean_absolute_difference_as_percent_of_the_mean_size": 11.5, "mean_absolute_difference_in_changes_between_members_as_percent_of_their_mean_size": 14.3}}}, {"quantity": "the barrier from the shallow state to the deep state, in eV", "methods_and_checks": ["Plane-wave PAW DFT in VASP 6.6.1, with its usual datasets at 450 eV. rev-vdW-DF2 made the structures, from the proposals of the learned potential PET-MAD. RPBE, BEEF-vdW and r²SCAN+rVV10 are single points on those, with all lengths scaled to each one's own lattice. The face is an ideal one, in a small cell with no other defect, and energies are electronic unless they say otherwise. The shallow zone is the first 2 to 3 Å under the face, and the deep one the next as many. The values are for one atom going under, while any others stay on the face. Our check against measurements, mostly quoted ones, had only lone atoms in pure metals, with no halogen and only two on a lattice site. It added the interstitials' zero-point energies. For the deepest H's energy against the enthalpy of solution in the bulk, in 14 cases (H), rev-vdW-DF2 was off by a mean 0.11 eV (24% of their mean size), and by 21% in the changes between them, which met our mark. The first figure is 42% in RPBE, 52% in BEEF-vdW and 23% in r²SCAN+rVV10. For the face's state against the deepest, beside the enthalpy of segregation, in 15 cases (C, S, Si and H), rev-vdW-DF2 was off by a mean 0.29 eV (23% of their mean size), and by 56% in the changes between them, which missed our mark. The first figure is 25% in RPBE, 25% in BEEF-vdW and 30% in r²SCAN+rVV10. Those on a lattice site were off by 0.70 eV (50%) and 0.75 eV (79%), against measurements that we had marked beforehand as weak. For the barriers against measured ones, most of which are of diffusion in the bulk and were set beside the inner hop's, in 15 cases (C, H, N and O), rev-vdW-DF2 was off by a mean 0.24 eV (18% of their mean size), and by 34% in the changes between them, which missed our mark. The first figure is 17% in RPBE, 19% in BEEF-vdW and 19% in r²SCAN+rVV10."], "members": [{"member": "1.3 on each nm²", "note": "The deep state has a whole plane of the film shifted sideways by 0.3 Å, so its energy may depend on the slab's size. The top before the shallow state has a whole plane of the film shifted sideways by 0.4 Å, so its energy may depend on the slab's size. The top before the deep state has a whole plane of the film shifted sideways by 0.4 Å, so its energy may depend on the slab's size.", "rev-vdW-DF2": 1.1, "RPBE": 1.04, "BEEF-vdW": 1.04, "r²SCAN+rVV10": 1.27}, {"member": "5.1 on each nm²", "note": "The layer has rebuilt the face, with one of the film's atoms 1.4 Å off its clean site. The film's sites are counted from that form, and other such forms may be lower. The state on the face isn't the lowest that was found. A structure with two guests bonded lies 1.52 eV lower, in rev-vdW-DF2 on the structures' mesh, and such structures weren't sought for themselves. The shallow state has a whole plane of the film shifted sideways by 0.3 Å, so its energy may depend on the slab's size. The shallow state isn't the lowest that was found. A structure with a further guest on another site lies 0.69 eV lower, in rev-vdW-DF2 on the structures' mesh, and such structures weren't sought for themselves. The deep state has a whole plane of the film shifted sideways by 0.4 Å, so its energy may depend on the slab's size. The top before the shallow state has a whole plane of the film shifted sideways by 0.4 Å, so its energy may depend on the slab's size. The top before the deep state has a whole plane of the film shifted sideways by 0.5 Å, so its energy may depend on the slab's size.", "rev-vdW-DF2": 1.56, "RPBE": 1.6, "BEEF-vdW": 1.66, "r²SCAN+rVV10": 1.86}], "agreement": {"margin": 0.05, "all methods": {"on_each_member's_sign": {"agree": 2, "disagree": 0}, "on_each_pair's_order": {"agree": 1, "disagree": 0}}, "RPBE against rev-vdW-DF2": {"on_each_member's_sign": {"agree": 2, "disagree": 0}, "on_each_pair's_order": {"agree": 1, "disagree": 0}, "mean_difference": -0.01, "mean_absolute_difference_as_percent_of_the_mean_size": 3.8, "mean_absolute_difference_in_changes_between_members_as_percent_of_their_mean_size": 21.7}, "BEEF-vdW against rev-vdW-DF2": {"on_each_member's_sign": {"agree": 2, "disagree": 0}, "on_each_pair's_order": {"agree": 1, "disagree": 0}, "mean_difference": 0.02, "mean_absolute_difference_as_percent_of_the_mean_size": 6.0, "mean_absolute_difference_in_changes_between_members_as_percent_of_their_mean_size": 34.8}, "r²SCAN+rVV10 against rev-vdW-DF2": {"on_each_member's_sign": {"agree": 2, "disagree": 0}, "on_each_pair's_order": {"agree": 1, "disagree": 0}, "mean_difference": 0.235, "mean_absolute_difference_as_percent_of_the_mean_size": 17.7, "mean_absolute_difference_in_changes_between_members_as_percent_of_their_mean_size": 28.3}}}]}